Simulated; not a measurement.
{"formula": "La4FeSb2S10", "space_group": "Pbcm", "property": "a calculation that gave no result", "of": "relaxed structure and ground state", "method": {"name": "optB88-vdW", "program": "VASP 6.6.1", "in_general": "The crystal is relaxed with density functional theory in VASP, a plane-wave PAW code, using optB88-vdW, a nonlocal van der Waals functional, with spin. DFT starts from a learned potential's guess (PET-MAD or PET-OMat) where that lies near the starting structure, and from the starting structure too where the guess goes far. A few collinear magnetic orders are tried wherever a moment survives, and the relaxation keeps the starting symmetry unless such an order lowers it. All this is at 0 K, for perfectly ordered crystals, without zero-point energy, spin–orbit coupling or a Hubbard U. VASP gives the energies, forces and stresses, and our own optimiser moves the atoms and the cell, with the stress corrected for the finite cutoff."}, "notes": ["Its times may leave out other runs that it had begun."], "structure": {"relaxed_in": null, "starting_structure": "a measured one from the Crystallography Open Database", "before_relaxation": {"space_group": "Pbcm", "cell": {"a": 15.066, "b": 7.59, "c": 13.341}, "sites": [["La", "4c", 0.1226, 0.25, 0], ["La", "4c", 0.627, 0.25, 0], ["La", "4d", 0.1897, 0.6206, 0.25], ["La", "4d", 0.4372, 0.377, 0.25], ["Fe", "4c", 0.3756, 0.25, 0], ["Sb", "4d", 0.0354, 0.9549, 0.25], ["Sb", "4d", 0.2842, 0.0488, 0.25], ["S", "4d", 0.125, 0.2397, 0.25], ["S", "4d", 0.3734, 0.7597, 0.25], ["S", "8e", 0.0436, 0.5775, 0.1047], ["S", "8e", 0.2082, 0.5843, 0.6052], ["S", "8e", 0.2897, 0.0763, 0.6024], ["S", "8e", 0.4647, 0.0863, 0.1049]]}}, "notes_on_the_results": {"notes": ["It was stopped before it finished."]}, "run_times": {"this_calculation": ["The learned potential PET-OMat, first guess at the structure, which DFT may not use (68 atoms): 11 s on 4 vCPUs (AMD EPYC).", "VASP, optB88-vdW single point (68 atoms, 4 k-points, spin-polarised, light settings): 3.1 h on 32 vCPUs (AMD EPYC).", "The learned potential PET-OMat, finite-difference Hessian to precondition DFT's relaxation (68 atoms): 20 s on 4 vCPUs (AMD EPYC).", "VASP, optB88-vdW relaxation, unfinished (68 atoms, 16 k-points, spin-polarised): 5.0 h on 32 vCPUs (Intel Xeon).", "Together these used 258 vCPU-hours."]}}